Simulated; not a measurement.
{"step": "CH3C(CH2)CH3* → CH3C(CH)CH3* + H*", "face": "Ru(10-11)", "about": "Part of a network of reactions for the thermal atomic layer deposition of Ru on itself. The slab was cut from the crystal at rev-vdW-DF2's lattice (a = 2.711, c = 4.276 Å), and is 6.5 Å thick, with its lowest 50% of atoms held. In rev-vdW-DF2 its surface energy is 10% above that of the lowest face that was tried, (0001). In rev-vdW-DF2's tests of this slab with Cl, CO and an adatom, a finer k-mesh than the energies' moved an energy of adsorption by up to 0.02 eV (1.0%), a wider cell (where the site was the same) by 0.008 eV (0.4%), and more held layers by 0.09 eV (4.8%), where the percentages are of those energies' mean size.", "method": "Plane-wave PAW DFT in our DFT code. rev-vdW-DF2 made the structures and vibrations, from starts that learned potentials proposed, and r²SCAN+rVV10, optB88-vdW and RPBE are single points on those structures. optB88-vdW is close kin to rev-vdW-DF2, so their agreement shows little, and RPBE has no dispersion, so it binds large fragments too weakly. A star marks what is adsorbed. Each fragment is alone in its cell on a clean face, where a film that grows is crowded and rough. Energies are electronic, with no zero-point energy unless they say so. The slab is Ru56, with its lowest 28 atoms held, in a cell of 0.93 nm² by 25 Å, with a dipole correction. Its k-mesh is 2×2 shifted for structures and 3×3 for energies, which are extrapolated from a Gaussian smearing of 0.2 eV. Each energy had a search for lower electronic states. rev-vdW-DF2's also tested for a magnet, and the other methods have spin only where it found one. Wavenumbers are with the slab held still, so by the reduced mass the stretch of a bond to one of its atoms is too low, by up to about half where that atom is much the lighter. Reactants and products are each at their lowest found, and apart, from runs that aren't among those timed here. Free molecules and solids were relaxed in rev-vdW-DF2 too, in cells and meshes of their own, and each method has one cutoff for them and the slab. Atoms count as bonded within 1.22 times the sum of their covalent radii plus 0.1 Å, and hollows of different stacking aren't told apart.", "search": "The learned potential PET-MAD began 18 scans and 40 guesses with the bonds half made, and refined the lowest, which it also tried at 24 other places. Another learned potential climbed from 32 copies of the lowest tops. DFT tried 4 of the lowest paths, and a lower one may exist. Moves between sites and conformers are taken to be faster than the step. One calculator jumped between all these structures, which is the likely cause of any warning on its trajectory's energy.", "known_errors": ["Against 15 barriers of small molecules on Ru, Rh, Ir and NiAl, derived from measurements (three are those of functionals that match molecular beams, one of them RPBE), the mean absolute error was 0.41 eV (46% of the mean size) in rev-vdW-DF2, 0.50 (55%) in r²SCAN+rVV10, 0.35 (39%) in optB88-vdW and 0.16 (18%) in RPBE. On average rev-vdW-DF2 put the 7 from the gas 0.56 eV (77%) too low, the 5 splittings on the surface 0.29 eV (31%) too low and the 3 recombinations 0.28 eV (22%) too high. In rev-vdW-DF2, 29 differences between them of over 0.2 eV (0.87 on average) were 58% off, and 86% had the right sign. So rev-vdW-DF2 missed our pass mark (0.2 eV and 25%, with differences under 50% off and 85% right in sign). RPBE met it. Trends between faces are barely tested. No measured case had a halogen, a precursor or a large ligand, or was on Mo or a silicide.", "A random 162 steps were searched again on PET-MAD alone, about three times as hard and from another seed. In rev-vdW-DF2 its top was over 0.1 eV lower (about 14% of a typical barrier) in 24, and that much higher in 11. Only 10 of the lower ones were converged saddles that lead to the products, and those were at most 0.5 eV lower.", "As a test of the program alone, VASP made r²SCAN+rVV10 single points on the same structures for 1099 steps of smaller fragments without spin. Its barriers differed from our DFT code's by a mean 0.004 eV (0.6% of their mean size), and by at most 0.03."], "outcome": "The top is a saddle that was converged on DFT's forces, with a negative curvature along its mode. DFT relaxations from its two sides gave the structures before and after it. Those could stop at 0.05 eV/Å, so either may be a shelf and no true minimum.", "top_above_the_reactants_eV": {"rev-vdW-DF2": 0.32, "r²SCAN+rVV10": 0.32, "optB88-vdW": 0.39, "RPBE": 0.38, "range": "0.07 eV, 20% of their mean size (0.07 eV without RPBE)"}, "top_above_the_free_molecule_eV": {"rev-vdW-DF2": -1.27, "r²SCAN+rVV10": -1.57, "optB88-vdW": -1.09, "RPBE": 0.03, "range": "1.60 eV, 162% of their mean size (0.48 eV without RPBE)", "signs": "too near zero to tell"}, "reaction_energy_eV": {"rev-vdW-DF2": -0.4, "r²SCAN+rVV10": -0.48, "optB88-vdW": -0.33, "RPBE": -0.34, "range": "0.15 eV, 39% of their mean size (0.15 eV without RPBE)", "signs": "agree"}, "rates": {"about": "By transition-state theory, at kT/h over the highest in free energy of the top and the two sides, with no tunnelling, diffusion or count of equivalent paths. Where two fragments meet, a constant is per site, and is to be multiplied by both coverages. The adsorbate's atoms vibrate harmonically on a rigid slab, with imaginary modes and those under 50 cm⁻¹ raised to that, which understates the entropy of what is loosely bound.", "°C": [200, 300, 400], "forward": {"rev-vdW-DF2_zero_point_change_to_the_top_eV": -0.14, "rev-vdW-DF2_prefactor_over_the_top_at_300_°C_per_s": "1.0e+13", "log10_rate_constant_per_s": {"rev-vdW-DF2": [11.0, 11.4, 11.7], "r²SCAN+rVV10": [11.0, 11.4, 11.7], "optB88-vdW": [10.3, 10.8, 11.2], "RPBE": [10.4, 10.9, 11.3], "range": [0.7, 0.6, 0.5], "range_without_RPBE": [0.7, 0.6, 0.5]}}, "backward": {"rev-vdW-DF2_zero_point_change_to_the_top_eV": -0.01, "rev-vdW-DF2_prefactor_over_the_top_at_300_°C_per_s": "1.2e+13", "log10_rate_constant_per_s": {"rev-vdW-DF2": [5.4, 6.8, 7.8], "r²SCAN+rVV10": [4.7, 6.2, 7.3], "optB88-vdW": [5.5, 6.9, 7.9], "RPBE": [5.4, 6.8, 7.8], "range": [0.8, 0.7, 0.6], "range_without_RPBE": [0.8, 0.7, 0.6]}}, "from_the_gas": {"about": "Of an ideal gas that is trapped at every collision, and then either leaves or takes this step, on 15 sites a nm².", "collisions_per_site_and_s_at_10_Pa": [11000.0, 9800.0, 9000.0], "log10_chance_per_collision": {"rev-vdW-DF2": [0.0, 0.0, 0.0], "r²SCAN+rVV10": [0.0, 0.0, 0.0], "optB88-vdW": [0.0, 0.0, 0.0], "RPBE": [-3.3, -3.4, -3.5], "range": [3.3, 3.4, 3.5], "range_without_RPBE": [0.0, 0.0, 0.0]}}}, "in_rev-vdW-DF2": {"apart": {"CH3C(CH2)CH3*": "C to 3 Ru; C to 1 Ru", "CH3C(CH)CH3*": "C to 3 Ru; H to 1 Ru; C to 1 Ru", "H*": "H to 3 Ru"}, "along_the_path": {"before": {"eV_against_the_top_on_the_structures_mesh": -0.31, "parting_C1–H3_Å": 1.15, "bonded": "C to 3 Ru; C to 1 Ru"}, "top": {"eV_against_the_top_on_the_structures_mesh": 0.0, "parting_C1–H3_Å": 1.59, "bonded": "C to 3 Ru; H to 1 Ru (×2); C to 1 Ru"}, "after": {"eV_against_the_top_on_the_structures_mesh": -0.62, "parting_C1–H3_Å": 2.59, "bonded": "C to 3 Ru; H to 1 Ru; H to 2 Ru; C to 1 Ru"}}, "at_the_top": {"bonds_to_the_slab_Å": {"C1–Ru(s)": [2.08, 2.14, 2.24], "H2–Ru(s)": [1.96], "H3–Ru(s)": [1.69], "C4–Ru(s)": [2.21]}, "own_bonds_Å": {"C1–H2": 1.16, "C1–C4": 1.45, "C4–C5": 1.51, "C4–C9": 1.51}, "bader_charge_e": -0.38, "bader_charges_e": {"C1": -0.37, "C4": -0.06, "C5": 0.02, "C9": 0.02}, "work_function_eV": {"clean": 5.2, "with_it": 4.42}, "d_band_centre_of_the_bonded_atoms_when_clean_eV": -1.38, "largest_move_of_a_slab_atom_Å": 0.11, "wavenumbers_cm-1": "895i 65 118 134 202 211 233 250 362 407 423 502 567 780 836 917 955 1004 1020 1107 1203 1286 1338 1355 1379 1409 1429 1436 1753 2329 2806 2890 2896 2980 2990 3019", "structure_Å": "C1 0.00 0.00 1.43; H2 0.41 -1.00 1.86; H3 -1.57 -0.23 1.45; C4 0.37 1.16 2.21; C5 -0.69 2.12 2.71; H6 -1.55 2.21 2.02; H7 -1.10 1.75 3.67; H8 -0.27 3.12 2.88; C9 1.56 1.03 3.14; H10 2.29 0.30 2.77; H11 2.06 2.00 3.26; H12 1.21 0.71 4.14; Ru(s) -1.29 -0.06 -0.21; Ru(s) 0.95 -1.47 0.03; Ru(s) 0.97 1.36 0.09"}}, "notes": ["No barrier was sought between the gas and its adsorbed state."], "run_times": ["a search for a fragment's poses with the learned potential PET-MAD (68 atoms): 262 s on 16 vCPUs (AMD EPYC).", "a search for a step's saddles with the learned potential PET-MAD (68 atoms): 343 s on 16 vCPUs (AMD EPYC).", "rev-vdW-DF2 search for a saddle and its ends in our DFT code, with the learned potential PET-MAD choosing the steps, 2 runs (68 atoms): 314 to 426 s each on 16 vCPUs (AMD EPYC).", "rev-vdW-DF2 relaxation of a slab in our DFT code (56 atoms): 27 s on 16 vCPUs (AMD EPYC).", "rev-vdW-DF2 single point on a slab in our DFT code, with a search for lower electronic states, 3 runs (56 to 68 atoms): 19 to 425 s each on 16 vCPUs (AMD EPYC, Intel Xeon).", "r²SCAN+rVV10 single point on a slab in our DFT code, with a search for lower electronic states, 2 runs (56 to 68 atoms): 107 to 250 s each on 16 vCPUs (AMD EPYC).", "optB88-vdW single point on a slab in our DFT code, with a search for lower electronic states, 2 runs (56 to 68 atoms): 39 to 68 s each on 16 vCPUs (AMD EPYC, Intel Xeon).", "RPBE single point on a slab in our DFT code, with a search for lower electronic states, 2 runs (56 to 68 atoms): 29 to 105 s each on 16 vCPUs (AMD EPYC, Intel Xeon).", "searches for saddles and their ends with a learned potential, and not DFT (68 atoms): 16 s on one shared H100.", "rev-vdW-DF2 force constants of an adsorbate by finite differences in our DFT code, 2 runs (68 atoms): 567 to 668 s each on 16 vCPUs (AMD EPYC, Intel Xeon)."]}